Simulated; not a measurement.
{"formula": "CaHfS3", "space_group": "Pnma", "property": "point defect", "of": {"defect": "Hf on Ca's site"}, "method": {"name": "DD-RSH-CAM supercell at one k-point, with the atoms held where r²SCAN left them after a search in PBEsol, and corrected for its size", "program": "VASP 6.6.1, with our DFT code for the band gap and the permittivities, and pydefect 0.10.1 for the correction", "known_error": "This sort of defect wasn't checked systematically, but donors' levels deeper than 0.1 eV were 0.4 eV from measured ones on average, and anion vacancies' 0.2 eV."}, "notes": ["Charges from +2 to −2 were calculated, in a supercell of 60 atoms whose images lie 9.6 Å apart. There, at one mean-value k-point, away from Γ, VASP relaxed 20 defect structures with PBEsol, and then, with r²SCAN, the best at each charge that the defect held. A relaxation stops, often at its first step in the second functional, once it is predicted to gain under 4 meV more in the first or 8 meV in the second, and that gain is counted. One that runs out of steps may have up to 50 meV left. The size correction (after Kumagai and Oba) uses a static permittivity of 32 to 34 by axis.", "VASP then ran DD-RSH-CAM on five of the defect's structures and on the perfect cell, with the atoms held. Those are the states that were stable in r²SCAN or might become so, with any other spin that lay lowest in PBEsol but that neither of the two could hold, and the hybrid hasn't tested any other charge. The valence-band top is the perfect cell's highest level, moved by r²SCAN's step from its k-point to the true top, and the gap of 2.6 eV is DD-RSH-CAM's by our DFT code. These values leave out spin–orbit coupling, which narrows the ground state's gap by 0.06 eV. DD-RSH-CAM's share of exact exchange falls from 100% at short range to 13% at long range, which is the inverse of the crystal's electronic permittivity, and is half way between at 0.4 Å. Where a band edge is made of d levels whose shell isn't full, DD-RSH-CAM's gap can be far too wide: by 1 to 3 eV in the monoxides from MnO to NiO (Liu et al., 2020, J. Phys.: Condens. Matter 32, 015502). In our tests it is 0.7 eV too wide in TiO₂, whose shell is empty, and in LiCoO₂, whose cobalt has no moment, it is 6.5 eV where HSE06 gives 4.2.", "Where Hf has a partly filled d or f shell, its levels are less sure, since its structures and spins come from semilocal functionals, and a hybrid too can misplace such a shell.", "Only the nearest neighbours are listed, so longer bonds may be left out.", "The remaining notes are on the crystal's structure and ground state.", "The gap in r²SCAN is typically 20 to 30% too narrow, by our tests."], "caution": "Some of these results are doubtful; see the notes after them.", "values": {"host_band_gap_eV": 2.58, "stable_charges": [2, 1, 0], "transition_levels": [{"charges": "+2/+1", "above_valence_band_eV": 2.36, "below_conduction_band_eV": 0.21}, {"charges": "+1/0", "above_valence_band_eV": 2.37, "below_conduction_band_eV": 0.21}]}, "structure": {"cell": {"a": 6.999, "b": 9.562, "c": 6.533}, "sites": [["Ca", "4c", 0.0908, 0.25, 0.4681], ["Hf", "4a", 0, 0, 0], ["S", "4c", 0.4672, 0.25, 0.622], ["S", "8d", 0.1911, 0.5616, 0.6841]], "relaxed_in": "r²SCAN", "starting_structure": "a calculated one from the Materials Project"}, "ground_state": {"method": "r²SCAN", "program": "our DFT code", "energy_above_hull_meV_per_atom": 30, "magnetic_order": "none"}, "notes_on_the_results": {"notes": ["As the Fermi level rises through the gap, the defect's charge goes from +2 to +1, then 0. (+2/+1) lies 2.36 eV above the valence-band top and 0.21 eV below the conduction-band bottom. (+1/0) lies 2.37 eV above the valence-band top and 0.21 eV below the conduction-band bottom. No negative state was found to be stable in the gap (though the crossing (0/−1) lies only 0.08 eV inside the conduction band).", "Counting from the valence-band top, the study from r²SCAN's energies, in HSE06's gap of 2.3 eV, has (+2/+1) at 2.21 eV; (+1/0) at 2.30 eV. That puts (+2/+1) 0.13 eV and (+1/0) 0.04 eV below HSE06's conduction-band bottom.", "At a charge of +2, it has 8 S at 2.59 to 3.36 Å, where Ca had 8 S at 2.81 to 3.37 Å. At a charge of +1, with one unpaired electron and 43% of the atoms' spin on one Hf, it has 8 S at 2.62 to 3.42 Å, where Ca had 8 S at 2.81 to 3.37 Å. At a charge of 0, it has 5 S at 2.43 to 2.59 Å, where Ca had 8 S at 2.81 to 3.37 Å (of which 3 S are now 3.73 to 4.18 Å away), and lies 1.1 Å off the site.", "The charge +1 is stable by only 0.01 eV, which is within this method's error, so it may not be stable at all."]}, "run_times": {"this_property": ["Our DFT code, r²SCAN DFPT permittivity and Born charges with their ground state (20 atoms, 36 k-points, further k-points of its own for the field's response): 1.8 min on 16 vCPUs (AMD EPYC).", "Our DFT code, RPA@r²SCAN dielectric matrix at one q-point with its ground state (20 atoms, 2 k-points, 1,824 empty bands, 150 eV screening cutoff): 75 s on 16 vCPUs (AMD EPYC).", "Our DFT code, DD-RSH-CAM single point (20 atoms, 24 k-points): 2.2 min on 16 vCPUs (AMD EPYC).", "Our DFT code, DD-RSH-CAM's screened stand-in single point with band energies (20 atoms, 24 k-points, bands at 4 k-points): 3.8 min on 16 vCPUs (AMD EPYC).", "Our DFT code, r²SCAN single point (20 atoms, 24 k-points): 15 s on 4 vCPUs (AMD EPYC).", "Our DFT code, HSE06 single point with band energies (20 atoms, 24 k-points, bands at 4 k-points): 3.3 min on 16 vCPUs (AMD EPYC).", "Our DFT code, r²SCAN single point with band energies (20 atoms, 54 k-points, bands at 4 k-points): 21 s on 4 vCPUs (AMD EPYC).", "Our DFT code, r²SCAN DFPT Γ-point phonons, permittivity and Born charges with their ground state (20 atoms, 36 k-points, further k-points of its own for the field's response): 2.5 min on 16 vCPUs (AMD EPYC).", "pydefect, finite-size charge corrections, 23 runs: 2 to 4 s each on 4 vCPUs (AMD EPYC), summing to 58 s.", "Its runs, timed or not, include those on the perfect crystal, and the semilocal search for the defect's structures."]}}